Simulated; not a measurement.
{"formula": "Nb3GeC2", "space_group": "P6_3/mmc", "property": "electric field gradients and quadrupole couplings", "method": {"name": "r²SCAN", "program": "dft", "known_error": "In our tests on 74 crystals, 83 quadrupole couplings of various elements lay typically 10% from the measured ones, and within 25% four times in five, though small ones can be far off."}, "notes": ["The gradients are for atoms at rest. Vzz is the tensor's principal value of largest size. A coupling is the size of eQVzz/h, for the isotope's tabulated quadrupole moment Q (Stone, IAEA, INDC(NDS)-0833, 2021). A site's number counts its element's sites in the structure's order."], "caution": "Some of these results are doubtful; see the notes after them.", "values": {"sites": {"Nb1": {"Vzz_1e21_V_per_m2": -1.03, "asymmetry": 0.0, "Vzz_axis": "along c", "isotope": "93Nb", "quadrupole_coupling_size_MHz": 7.99, "highest_NQR_line_MHz": 1.33}, "Nb2": {"Vzz_1e21_V_per_m2": 2.51, "asymmetry": 0.0, "Vzz_axis": "along c", "isotope": "93Nb", "quadrupole_coupling_size_MHz": 19.4, "highest_NQR_line_MHz": 3.23}, "Ge": {"Vzz_1e21_V_per_m2": -17.3, "asymmetry": 0.0, "isotope": "73Ge", "quadrupole_coupling_size_MHz": 82.0, "highest_NQR_line_MHz": 13.7}, "C": {"Vzz_1e21_V_per_m2": -0.03}}}, "structure": {"cell": {"a": 3.162, "c": 18.405}, "sites": [["Nb", "2a", 0, 0, 0], ["Nb", "4f", "1/3", "2/3", 0.1369], ["Ge", "2b", 0, 0, 0.25], ["C", "4f", "1/3", "2/3", 0.5713]], "relaxed_in": "r²SCAN", "starting_structure": "a calculated one from the Open Quantum Materials Database"}, "ground_state": {"method": "r²SCAN", "program": "dft", "energy_above_hull_meV_per_atom": 33, "magnetic_order": "none"}, "notes_on_the_results": {"notes": ["By Löwdin's projections, Nb1's d orbitals hold 3.94 electrons, and dxy + dx²−y² − (dxz + dyz)/2 − dz² is +0.01, with z along the axis of Vzz; Nb2's d orbitals hold 4.18 electrons, and dxy + dx²−y² − (dxz + dyz)/2 − dz² is −0.03, with z along the axis of Vzz. These counts move charge from anions to cations, so they compare only between sites with like neighbours, and to about 0.03 electron. A positive imbalance makes Vzz more positive, but uneven p orbitals, which aren't counted, often outweigh it.", "At Ge and C, a coarser mesh of k-points may change the gradient by up to a quarter, or by 0.04 × 10²¹ V/m² where it is small.", "At C the asymmetry comes out as 0.00. Only Vzz is given as a value, and it shows only that the gradient is near zero, since in a metal so small a one may be mostly the k-mesh's noise."]}, "run_times": {"this_property": ["r²SCAN single point with electric field gradients (12 atoms, 1,600 k-points): 8 s on 16 vCPUs (AMD EPYC).", "r²SCAN single point with electric field gradients (12 atoms, 768 k-points): 14 s on 4 vCPUs (AMD EPYC).", "r²SCAN single point (12 atoms, 768 k-points): 17 s on 4 vCPUs (AMD EPYC).", "Together these used 4.2 vCPU-minutes."]}}